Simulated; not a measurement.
{"material": "amorphous Si₆₁Al₃₉ oxide", "nominal_atomic_percent": {"Al": 13.9, "O": 64.35, "Si": 21.75}, "how_its_cells_were_made": "The learned potential PET-MAD-S 1.6 cooled 6 melts of about 101 atoms (starting temperature 3800 to 4500 K) at 83 to 99 K/ps, with its pressure corrected to DFT's, to 45% of their starting temperature, and then to 300 K in a few ps. VASP, in r²SCAN+rVV10 without spin, then relaxed each glass's atoms and volume at 0 K. Springs kept the hot anions from pairing. So fast a quench leaves more disorder than a real glass has, and the composition may really crystallise or unmix.", "cell": "Number 2 of 6. One cell's values scatter about the glass's.", "atoms_in_the_cell": {"Al": 14, "O": 65, "Si": 22}, "structure": {"method": "A learned potential's quench, last relaxed in r²SCAN+rVV10 by our DFT code.", "cubic_cell_side_angstrom": 11.335, "positions_angstrom": {"Al": [[4.21, 3.69, 8.29], [11.31, 1.41, 5.45], [11.27, 1.8, 1.52], [0.15, 8.94, 9.59], [2.59, 9.14, 1.56], [6.73, 3.26, 4.57], [8.93, 4.56, 4.7], [3.24, 6.0, 6.61], [5.13, 9.45, 8.89], [6.39, 5.34, 6.72], [8.71, 1.04, 0.46], [8.26, 1.67, 2.9], [5.46, 9.55, 1.13], [4.47, 3.62, 2.21]], "O": [[7.14, 4.25, 7.83], [6.09, 0.83, 10.63], [4.7, 2.45, 1.0], [8.45, 8.54, 7.35], [6.82, 9.11, 2.06], [2.49, 10.13, 2.96], [6.9, 10.34, 8.76], [0.62, 11.31, 4.6], [7.79, 10.9, 6.38], [3.96, 4.25, 9.96], [9.68, 5.82, 3.85], [9.63, 3.79, 8.75], [5.76, 9.29, 7.05], [2.27, 5.33, 5.33], [3.02, 6.6, 10.73], [0.68, 2.79, 4.51], [9.78, 4.02, 6.09], [0.66, 1.66, 6.99], [2.81, 3.2, 7.48], [2.84, 3.74, 3.16], [5.88, 9.56, 10.72], [6.48, 7.0, 6.44], [9.59, 1.24, 5.46], [7.94, 1.77, 8.43], [7.22, 1.5, 1.45], [1.97, 8.58, 9.49], [8.94, 2.41, 10.82], [3.47, 6.34, 3.27], [11.19, 3.5, 1.54], [10.25, 7.88, 5.44], [6.04, 6.73, 2.71], [4.67, 5.0, 7.08], [7.05, 2.17, 6.06], [10.89, 8.58, 8.04], [11.07, 6.1, 0.75], [8.3, 3.21, 3.69], [9.67, 1.18, 1.97], [1.32, 2.19, 9.39], [10.39, 8.0, 2.56], [3.89, 7.54, 6.05], [5.41, 3.38, 3.56], [7.43, 0.71, 4.05], [5.74, 8.65, 4.49], [5.35, 2.38, 8.14], [0.99, 10.75, 9.53], [8.17, 7.94, 3.97], [7.2, 4.79, 5.24], [2.79, 10.12, 0.13], [3.76, 10.54, 8.99], [0.11, 0.92, 0.06], [4.4, 5.27, 1.18], [8.35, 10.87, 11.0], [10.29, 1.09, 9.04], [2.93, 1.22, 4.25], [4.22, 8.21, 1.52], [1.01, 5.46, 2.88], [9.89, 6.21, 7.52], [4.48, 7.87, 9.01], [10.86, 8.55, 11.14], [1.43, 7.94, 1.5], [0.51, 4.27, 7.73], [1.98, 4.53, 0.55], [2.44, 6.35, 8.11], [1.4, 1.36, 2.47], [5.08, 11.19, 1.51]], "Si": [[3.03, 7.27, 9.25], [5.38, 8.03, 5.95], [6.83, 2.68, 7.71], [7.37, 9.71, 7.3], [4.55, 6.69, 2.14], [3.3, 5.08, 11.13], [2.32, 5.32, 3.77], [6.91, 10.81, 10.34], [11.22, 7.68, 1.16], [0.6, 4.89, 1.39], [1.88, 0.06, 3.65], [1.98, 2.42, 3.7], [8.06, 0.88, 5.52], [1.32, 2.84, 7.84], [2.53, 10.14, 9.9], [9.23, 2.33, 9.26], [10.28, 4.61, 7.49], [9.71, 7.41, 3.94], [6.75, 8.13, 3.31], [0.36, 0.98, 9.83], [9.91, 7.78, 7.04], [5.68, 1.18, 0.86]]}}, "density": {"method": "The volume that VASP's r²SCAN+rVV10 gave after the learned potential's quench.", "known_error": "It was 4% from the measured density (root mean square) in 45 oxide glasses and dense films.", "g_per_cm3": 2.32}, "thermal_conductivity": {"method": "Calculated by the harmonic theory of Allen and Feldman, in r²SCAN+rVV10 without spin, by our plane-wave PAW DFT code. That relaxed the cell's atoms again at its volume, to 0.003 eV/Å, and found its force constants by perturbation theory, at 500 eV and Γ. They were interpolated to 4×4×4 wavevectors, with the long-ranged forces of the Born charges. A mode's diffusivity sums its couplings to the others by the heat flux, and we gave that sum's delta function a Gaussian's standard deviation of 1.5 meV, which is four spacings of the lower half of the modes. The modes have Bose–Einstein statistics, and the structure is frozen at every temperature. Anharmonicity, the long free paths of sound waves, any electrons' heat and a film's interfaces are left out.", "known_error": "It usually reads low, and it failed its check on films. For about 55 bulk oxide glasses at room temperature, it gave a median 0.8 of the measured value, and 0.65 to 1.1 for eight in ten. About a quarter of those were measured as diffusivities, which we multiplied by our own heat capacities. For 19 oxide and nitride films the median was 0.8 too, but that range was 0.5 to 1.6, and it predicted the changes between one laboratory's films no better than assuming none. In–Zn and In–Ga–Zn oxides read 0.45 to 0.75, and no oxide of Hf or Zr could be checked. Other temperatures are nearly unchecked, and the cold values can be much lower still, as Si₃N₄'s was at 100 K.", "at_300_k_w_per_m_k": 0.858, "along_x_y_and_z_at_300_k_w_per_m_k": [0.796, 0.794, 0.985], "by_temperature_w_per_m_k": {"100 K": 0.416, "150 K": 0.582, "200 K": 0.702, "250 K": 0.79, "300 K": 0.858, "400 K": 0.952, "500 K": 1.01, "600 K": 1.05}}, "dielectric_response": {"method": "Perturbation theory in r²SCAN+rVV10 by our DFT code, on a shifted 2×2×2 mesh, with the ions' part from the harmonic modes at Γ. One soft mode can dominate that part in a cell.", "known_error": "These weren't themselves checked against measurements. In 356 oxide cells both constants were a median 2% above those of a method in VASP, whose static constant erred by about 25% against measured oxides. That one was 1.6 to 1.8 times too high for five of nine films with much La or Zr, and only 0.4 to 0.6 of the four highest measured constants, those of Nb₂O₅, SrTa₂O₆, LaLuO₃ and a bismuth borate.", "electronic_dielectric_constant": 2.24, "static_dielectric_constant": 4.56, "mean_born_charges_e": {"Al": 2.63, "O": -1.61, "Si": 3.1}}, "run_times": ["r²SCAN+rVV10 relaxation, perturbation theory with a field and Allen–Feldman sums in our DFT code (101 atoms): 439 s on 16 vCPUs (AMD EPYC)."]}